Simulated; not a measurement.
{"formula": "Ca3Cu2Sb3", "space_group": "Cmcm", "property": "relaxed structure and formation energy", "method": {"name": "r²SCAN", "program": "dft", "known_error": "On compounds other than oxides and halides in our tests, it missed measured formation enthalpies by 0.06 eV per atom and volumes by 1.6% on average. Its competing phases and elements may have used any of our builds. Put on one zero, their energies agreed within 0.13 meV per atom in nine of ten, but about one magnetic run in fifty ended in another state."}, "notes": ["A learned potential took the relaxation's first steps, and DFT finished it. No distortion of lower symmetry was looked for, except any that an order of spins or orbitals brings, so the crystal may be unstable against one.", "The values with spin–orbit coupling rest on a further run, with no atom moved. All the others leave it out.", "The hull is built from a list of measured and predicted phases of these elements, in the same method. Most of those were relaxed by a learned potential and then loosely by DFT, which in a few left the potential's cell as it was.", "In our tests the cohesive energies of 22 transition metals missed by 0.4 eV per atom on average, and a compound carries its elements' errors in proportion.", "The states at the Fermi level are averaged over about 0.1 eV.", "A label such as Ca1 counts that element's sites, in the structure's order.", "The formation energy is relative to fcc Ca, fcc Cu and rhombohedral Sb.", "Our list of phases has no other structure of this formula, so none was compared."], "values": {"formation_energy_eV_per_atom": -0.777, "energy_above_hull_meV_per_atom": 91, "cohesive_energy_eV_per_atom": 3.49, "band_gap_eV": 0.0, "states_at_fermi_level_per_eV_per_atom": 0.27, "unenhanced_sommerfeld_coefficient_mJ_per_K2_per_mol_of_atoms": 0.64, "density_g_per_cm3": 5.2, "volume_Å3_per_atom": 24.45, "magnetic_order": "none", "formation_energy_with_spin_orbit_eV_per_atom": -0.777, "band_gap_with_spin_orbit_eV": 0.0, "states_at_fermi_level_with_spin_orbit_per_eV_per_atom": 0.27, "dimensions_of_bonding": 3, "is_polar": false, "nearest_neighbours_Å": {"Cu–Sb": 2.63, "Ca–Sb": 3.08, "Ca–Cu": 3.1}, "neighbours": {"Ca1": "5 Sb (2 at 3.08, 2 at 3.24 and 1 at 3.42 Å) and 4 Cu at 3.31 Å", "Ca2": "4 Cu (2 at 3.10, 1 at 3.61 and 1 at 3.64 Å), 7 Sb at 3.23 to 3.44 Å and 1 Ca at 3.62 Å", "Cu": "4 Sb (2 at 2.63, 1 at 2.69 and 1 at 2.73 Å) and 6 Ca at 3.10 to 3.64 Å", "Sb1": "2 Cu at 2.69 Å (116° apart) and 7 Ca (4 at 3.23, 2 at 3.24 and 1 at 3.42 Å)", "Sb2": "3 Cu (2 at 2.63 and 1 at 2.73 Å) and 6 Ca at 3.08 to 3.44 Å"}, "shortest_distances_of_other_pairs_Å": {"Sb–Sb": 3.47, "Cu–Cu": 3.82}, "lowest_mixture_of_other_formulas": [{"formula": "CaCuSb", "space_group": "P6_3/mmc", "share_of_atoms": 0.75, "formation_energy_eV_per_atom": -0.791, "structure_is_from": "the Materials Project"}, {"formula": "CaSb", "space_group": "P-62m", "share_of_atoms": 0.25, "formation_energy_eV_per_atom": -1.098, "structure_is_by_analogy": true}], "energy_above_that_mixture_meV_per_atom": 91}, "structure": {"cell": {"a": 4.426, "b": 11.565, "c": 15.286}, "sites": [["Ca", "4c", 0, 0.1556, 0.25], ["Ca", "8f", 0, 0.4237, 0.1035], ["Cu", "8f", 0, 0.2637, 0.6013], ["Sb", "4c", 0, 0.8602, 0.25], ["Sb", "8f", 0, 0.1354, 0.0488]], "relaxed_in": "r²SCAN", "before_relaxation": {"source": "a calculated one from the Alexandria database", "space_group": "Cmcm", "cell": {"a": 4.454, "b": 11.579, "c": 15.41}, "sites": [["Ca", "4c", 0, 0.1569, 0.25], ["Ca", "8f", 0, 0.4246, 0.1041], ["Cu", "8f", 0, 0.2639, 0.603], ["Sb", "4c", 0, 0.8629, 0.25], ["Sb", "8f", 0, 0.1353, 0.0482]]}}, "notes_on_the_results": {"notes": ["No lower state came from starting with parallel or opposed spins.", "Its electrons could fill whole bands, but these overlap the next by at least 1.15 eV."]}, "run_times": {"relaxation_and_ground_state": ["The learned potential PET-MAD, first guess at the structure, which DFT may not use (16 atoms): 15 s on 4 vCPUs (AMD EPYC).", "r²SCAN single point, 2 runs (16 atoms): 28 s (24 k-points, spin-polarised) and 32 s (96 k-points, light settings) on 4 vCPUs (Intel Xeon).", "r²SCAN single point, 8 runs: from 13 s (16 atoms, 96 k-points, spin-polarised, light settings) to 58 s (32 atoms, 48 k-points, spin-polarised, light settings) on 16 vCPUs (Intel Xeon), summing to 3.8 min.", "r²SCAN relaxation (16 atoms, 120 k-points, 6 steps): 17 s on 16 vCPUs (Intel Xeon).", "r²SCAN single point with band energies (16 atoms, 180 k-points, bands at 130 k-points): 33 s on 16 vCPUs (Intel Xeon).", "r²SCAN single point with density of states (16 atoms, 54 k-points, 432-point k-mesh for the density of states): 17 s on 16 vCPUs (Intel Xeon).", "r²SCAN+SOC single point with density of states (16 atoms, 54 k-points, 432-point k-mesh for the density of states): 77 s on 16 vCPUs (Intel Xeon).", "Together these used 1.7 vCPU-hours."]}}